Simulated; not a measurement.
{"formula": "MgMnSb", "space_group": "Pnma", "property": "altermagnetism and spin splitting", "method": {"name": "r²SCAN", "program": "The DFT code and BoltzTraP2 26.3.1", "known_error": "Its classing of a given order agreed with a second analysis for all 137 antiferromagnets in our tests, and r²SCAN overstated the largest splitting by 40% in the one metal that we set against photoemission (Yang et al., arXiv:2405.12575)."}, "notes": ["The remaining notes are on the crystal's structure and ground state.", "r²SCAN can give a metal moments that are too large, or that the real one lacks, and can choose the wrong order.", "r²SCAN's large moments on Mn made several metals' volumes over 5% too large in our tests."], "structure": {"cell": {"a": 7.547, "b": 4.299, "c": 7.773}, "sites": [["Mg", "4c", 0.0234, 0.25, 0.1938], ["Mn", "4c", 0.1118, 0.25, 0.5583], ["Sb", "4c", 0.2421, 0.25, 0.8878]], "relaxed_in": "r²SCAN", "starting_structure": "a guess, made by putting other elements into a known structure and scaling its cell"}, "values": {"is_altermagnet": true, "largest_spin_moment_within_a_sphere_μB": 3.82, "wave_type": "d", "mean_splitting_in_the_top_1_eV_of_filled_states_eV": 0.069, "mean_splitting_in_the_bottom_1_eV_of_empty_states_eV": 0.054, "largest_splitting_in_those_filled_states_eV": 0.521, "largest_spin_polarisation_of_a_current_percent": 15, "is_clearly_below_other_sorts_of_order": true, "best_other_order_less_best_altermagnet_meV_per_magnetic_atom": 49}, "ground_state": {"method": "r²SCAN", "program": "dft", "energy_above_hull_meV_per_atom": 62, "magnetic_order": "antiferromagnetic"}, "notes_on_the_results": {"notes": ["In the calculated order, spins are parallel out to 4.30 Å, and opposed in all of the Mn–Mn pairs at 4.81 Å and in all at 4.91 Å. The real crystal's pattern can be another.", "It is an altermagnet, of d-wave type. No translation or inversion takes one spin's atoms to the other's, but a twofold screw rotation does. So the two spins' bands are split, with a sign that changes across two surfaces through Γ. Of the orders that were searched, the best that isn't an altermagnet lies 49 meV per Mn higher. That compares the best order of each sort on the structure and k-points of the search's rougher runs, and so leaves out what each gains by relaxing. An order that alternates from cell to cell is no altermagnet. For each of the 7 distinct ways to double the cell, the one that is most like this order was also run, with no atom moved from this order's own relaxed structure. The lowest of those, which alternates across the (001) planes, lies 52 meV per Mn higher. The energy that is given for the best other order counts the lowest of the doubled cells too.", "The splittings leave out spin–orbit coupling, and are between each band and the same band of the other spin at its k-point. A mean splitting is over a mesh of 251 k-points that is skewed to keep off the planes where symmetry allows no splitting. The largest splitting found in the top 1 eV of the filled states is 0.52 eV, between −0.84 and −0.32 eV from the Fermi level, at a point near k = (0.17, 0.31, 0.26). Bands are paired in order of energy, which understates a splitting where they cross. By BoltzTraP2, at 300 K and with one relaxation time for both spins, a current is polarised by up to 15%, one way along [3 0 2] and the other way along [3 0 −2]. Here k is in the reciprocal axes of the conventional cell."]}, "run_times": {"this_property": ["r²SCAN single point with band energies (12 atoms, 350 k-points, bands at 125 k-points, spin-polarised): 50 s on 16 vCPUs (AMD EPYC).", "BoltzTraP2, band interpolation and Boltzmann transport for one spin (12 atoms, 6 bands, 228 irreducible k-points): 3 s on 16 vCPUs (AMD EPYC).", "r²SCAN single point, 8 runs (spin-polarised): from 17 s (12 atoms, 192 k-points) to 34 s (24 atoms, 96 k-points) on 16 vCPUs (AMD EPYC), summing to 3.5 min.", "Together these used 70 vCPU-minutes."]}}